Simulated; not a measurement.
{"formula": "Hf2N2Se", "space_group": "P6_3/mmc", "property": "point defect", "of": {"defect": "interstitial H"}, "method": {"name": "r²SCAN supercell at one k-point, searched from several starting structures in PBEsol, corrected for its size, and set against HSE06's band edges", "program": "VASP 6.6.1, with our DFT code for the band edges and the permittivity, and pydefect 0.10.1 for the correction", "known_error": "Hydrogen's levels were 0.07 eV from measured ones on average in eight semiconductors; formation energies were 0.5 eV off for Schottky and Frenkel pairs, nearly all in halides, and a like calculation of neutral oxygen vacancies was 0.8 eV off."}, "notes": ["Charges from +1 to −1 were calculated, in a supercell of 70 atoms whose images lie 9.6 Å apart. There, at one mean-value k-point, away from Γ, VASP relaxed eleven defect structures with PBEsol, and then, with r²SCAN, the best at each charge that the defect held. A relaxation stops, often at its first step in the second functional, once it is predicted to gain under 4 meV more in the first or 8 meV in the second, and that gain is counted. One that runs out of steps may have up to 50 meV left. The size correction (after Kumagai and Oba) uses a static permittivity of 18 to 28 by axis.", "H₂ is taken as no richer than at 1000 K and 1 bar, and all else is at 0 K.", "Only its likeliest places were calculated, so a lower one may have been missed. Only the nearest neighbours are listed, so longer bonds may be left out."], "values": {"host_band_gap_eV": 1.47, "stable_charges": [1, -1], "transition_levels": [{"charges": "+1/-1", "above_valence_band_eV": 0.95, "below_conduction_band_eV": 0.52}], "formation_energy_with_fermi_level_at_valence_band_top_eV": {"+1": 0.68, "-1": 2.59}, "formation_energy_with_fermi_level_in_mid_gap_eV": 1.42, "growth_for_these_energies": {"favours_the_defect": "most", "chemical_potentials_from_elements_at_0_K_eV": {"H": -0.71}, "in_equilibrium_with": ["H₂ gas at 1000 K and 1 bar"]}}, "structure": {"cell": {"a": 3.616, "c": 13.185}, "sites": [["Hf", "4f", "1/3", "2/3", 0.0981], ["N", "4f", "1/3", "2/3", 0.5659], ["Se", "2b", 0, 0, 0.25]], "relaxed_in": "r²SCAN", "starting_structure": "a calculated one from the Open Quantum Materials Database"}, "ground_state": {"method": "r²SCAN", "program": "our DFT code", "energy_above_hull_meV_per_atom": 0, "magnetic_order": "none"}, "notes_on_the_results": {"notes": ["Aligned by the mean electrostatic potential, HSE06's valence-band top lies 0.32 eV below r²SCAN's, and its conduction-band bottom 0.20 eV above r²SCAN's, whose gap is 0.95 eV with the supercell's settings. These values leave out spin–orbit coupling, which narrows the ground state's gap by 0.04 eV. Unless it is said below, a deep level stays put while those edges move, so its depth changes by that edge's shift.", "The level (+1/−1) takes more than one electron at once (negative U), and there the charge 0 lies 0.50 eV higher by a hydrogen-like estimate.", "At a charge of +1, it has 1 N at 1.04 Å. At a charge of −1, it has 3 Hf at 2.04 Å and 3 N at 2.25 Å.", "The remaining notes are on the crystal's structure and ground state.", "An estimate puts this formula's other structure higher. It rests on a stored DFT result in VASP's r²SCAN+rVV10, shifted by a fit to the scale of our DFT code's r²SCAN. Only the shift depends on a structure that a learned potential relaxed.", "At its size, the gap in r²SCAN is typically 20 to 40% too narrow, by our tests, and can be under half the real one."]}, "run_times": {"this_property": ["Our DFT code, r²SCAN single point (10 atoms, 98 k-points): 5 s on 4 vCPUs (AMD EPYC).", "Our DFT code, HSE06 single point with band energies (10 atoms, 128 k-points, bands at 1 k-point): 47 s on 16 vCPUs (AMD EPYC).", "Our DFT code, r²SCAN single point with band energies (10 atoms, 192 k-points, bands at 4 k-points): 5 s on 4 vCPUs (AMD EPYC).", "Our DFT code, r²SCAN DFPT Γ-point phonons, permittivity and Born charges with their ground state (10 atoms, 128 k-points, further k-points of its own for the field's response): 25 s on 16 vCPUs (AMD EPYC).", "pydefect, finite-size charge corrections, 11 runs: 3 to 4 s each on 4 vCPUs, summing to 35 s.", "Its runs, timed or not, include those on the perfect crystal, and any on an element, but not those behind its hull of competing phases."]}}